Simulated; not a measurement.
{"formula": "PbTeO4", "space_group": "C2/c", "property": "Bader charges", "method": {"name": "r²SCAN, with Bader's analysis of the density", "program": "our DFT code", "known_error": "In our tests on over 100 crystals, our DFT code's and VASP's mean charges of an element differed by 0.01 e in the median, and by about 0.3 e at most, in perchlorates, where our DFT code's match a calculation with all the electrons."}, "notes": ["A Bader charge is not an oxidation state: in a salt it's usually smaller, and in an alloy it also counts how the atoms share the space.", "Our own script averages the atoms' charges, and gives any maximum of the density on a bond between two like atoms of a non-metal or metalloid to those atoms.", "The values leave out spin–orbit coupling.", "The remaining notes are on the crystal's structure and ground state.", "The gap in r²SCAN is typically 20 to 30% too narrow, by our tests."], "structure": {"cell": {"a": 12.392, "b": 4.97, "c": 5.449, "beta": 105.66}, "sites": [["Pb", "4e", 0, 0.2431, 0.25], ["Te", "4c", 0.25, 0.25, 0], ["O", "8f", 0.1044, 0.384, 0.9406], ["O", "8f", 0.1969, 0.0486, 0.6773]], "relaxed_in": "r²SCAN", "starting_structure": "a calculated one from the Open Quantum Materials Database"}, "values": {"mean_charges_e": {"Pb": 1.48, "Te": 3.44, "O": -1.23}, "mean_basin_volumes_Å3": {"Pb": 20.5, "Te": 8.7, "O": 12.9}}, "ground_state": {"method": "r²SCAN", "program": "our DFT code", "energy_above_hull_meV_per_atom": 0, "magnetic_order": "none"}, "run_times": {"this_property": ["Our DFT code, r²SCAN single point with Bader charges (12 atoms, 240 k-points): 41 s on 4 vCPUs (Intel Xeon)."]}}